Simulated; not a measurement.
{"step": "RuH(PF3)* → Ru(PF3)* + H*", "face": "RuAl(110)", "about": "Part of a network of reactions for the thermal atomic layer deposition of RuAl on itself. The slab was cut from the crystal at rev-vdW-DF2's lattice (a = 2.993 Å), and is 6.3 Å thick, with its lowest 50% of atoms held and Al and Ru outermost. In rev-vdW-DF2 its surface energy is 42% above that of the lowest face that was tried, (100), at chemical potentials midway between those of the film's equilibria with its two neighbouring solids. In rev-vdW-DF2's tests of this slab with Cl, CO and an adatom, a finer k-mesh than the energies' moved an energy of adsorption by up to 0.007 eV (0.4%), a wider cell (where the site was the same) by 0.01 eV (0.6%), and more held layers by 0.05 eV (2.7%), where the percentages are of those energies' mean size. The clean slab has no moment in rev-vdW-DF2, but r²SCAN+rVV10 has a magnetic state that is 1 meV an atom lower, which isn't used.", "method": "Plane-wave PAW DFT in our DFT code. rev-vdW-DF2 made the structures and vibrations, from starts that learned potentials proposed, and r²SCAN+rVV10, optB88-vdW and RPBE are single points on those structures. optB88-vdW is close kin to rev-vdW-DF2, so their agreement shows little, and RPBE has no dispersion, so it binds large fragments too weakly. A star marks what is adsorbed. Each fragment is alone in its cell on a clean face, where a film that grows is crowded and rough. Energies are electronic, with no zero-point energy unless they say so. The slab is Al32Ru32, with its lowest 32 atoms held, in a cell of 1.01 nm² by 25 Å, with a dipole correction. Its k-mesh is 2×2 shifted for structures and 3×3 for energies, which are extrapolated from a Gaussian smearing of 0.2 eV. Each energy had a search for lower electronic states. rev-vdW-DF2's also tested for a magnet, and the other methods have spin only where it found one. Wavenumbers are with the slab held still, so by the reduced mass the stretch of a bond to one of its atoms is too low, by up to about half where that atom is much the lighter. Reactants and products are each at their lowest found, and apart, from runs that aren't among those timed here. Atoms count as bonded within 1.22 times the sum of their covalent radii plus 0.1 Å, and hollows of different stacking aren't told apart.", "search": "The learned potential PET-MAD began 18 scans and 40 guesses with the bonds half made, and refined the lowest, which it also tried at 24 other places. Another learned potential climbed from 32 copies of the lowest tops. A second search began from a low pose of RuH(PF3)* that DFT had relaxed, and DFT also tried pulling that apart. DFT tried 4 of the lowest paths, and a lower one may exist. Moves between sites and conformers are taken to be faster than the step. One calculator jumped between all these structures, which is the likely cause of any warning on its trajectory's energy.", "known_errors": ["Against 15 barriers of small molecules on Ru, Rh, Ir and NiAl, derived from measurements (three are those of functionals that match molecular beams, one of them RPBE), the mean absolute error was 0.41 eV (46% of the mean size) in rev-vdW-DF2, 0.50 (55%) in r²SCAN+rVV10, 0.35 (39%) in optB88-vdW and 0.16 (18%) in RPBE. On average rev-vdW-DF2 put the 7 from the gas 0.56 eV (77%) too low, the 5 splittings on the surface 0.29 eV (31%) too low and the 3 recombinations 0.28 eV (22%) too high. In rev-vdW-DF2, 29 differences between them of over 0.2 eV (0.87 on average) were 58% off, and 86% had the right sign. So rev-vdW-DF2 missed our pass mark (0.2 eV and 25%, with differences under 50% off and 85% right in sign). RPBE met it. Trends between faces are barely tested. No measured case had a halogen, a precursor or a large ligand, or was on Mo or a silicide.", "In all 26 whole reactions that were checked against tabulated enthalpies (of metal halides, carbonyls and RuO₄), all four methods put the way from the gaseous precursor to the film too far uphill, by a mean 1.6 to 1.9 eV a molecule (47% to 57% of the mean size). Their spread doesn't show this error, and how it's shared among the steps is unknown.", "A random 162 steps were searched again on PET-MAD alone, about three times as hard and from another seed. In rev-vdW-DF2 its top was over 0.1 eV lower (about 14% of a typical barrier) in 24, and that much higher in 11. Only 10 of the lower ones were converged saddles that lead to the products, and those were at most 0.5 eV lower.", "As a test of the program alone, VASP made r²SCAN+rVV10 single points on the same structures for 1099 steps of smaller fragments without spin. Its barriers differed from our DFT code's by a mean 0.004 eV (0.6% of their mean size), and by at most 0.03."], "outcome": "The top is a saddle that was converged on DFT's forces, with a negative curvature along its mode. DFT relaxations from its two sides gave the structures before and after it. Those could stop at 0.05 eV/Å, so either may be a shelf and no true minimum.", "top_above_the_reactants_eV": {"rev-vdW-DF2": 0.53, "r²SCAN+rVV10": 0.66, "optB88-vdW": 0.53, "RPBE": 0.44, "range": "0.22 eV, 41% of their mean size (0.13 eV without RPBE)"}, "reaction_energy_eV": {"rev-vdW-DF2": 0.29, "r²SCAN+rVV10": 0.38, "optB88-vdW": 0.29, "RPBE": 0.15, "range": "0.23 eV, 83% of their mean size (0.09 eV without RPBE)", "signs": "agree"}, "rates": {"about": "By transition-state theory, at kT/h over the highest in free energy of the top and the two sides, with no tunnelling, diffusion or count of equivalent paths. Where two fragments meet, a constant is per site, and is to be multiplied by both coverages. The adsorbate's atoms vibrate harmonically on a rigid slab, with imaginary modes and those under 50 cm⁻¹ raised to that, which understates the entropy of what is loosely bound.", "°C": [200, 300, 400], "forward": {"rev-vdW-DF2_zero_point_change_to_the_top_eV": -0.05, "rev-vdW-DF2_prefactor_over_the_top_at_300_°C_per_s": "3.1e+13", "log10_rate_constant_per_s": {"rev-vdW-DF2": [8.2, 9.2, 9.9], "r²SCAN+rVV10": [6.9, 8.1, 9.0], "optB88-vdW": [8.2, 9.2, 9.9], "RPBE": [9.2, 10.0, 10.6], "range": [2.3, 1.9, 1.6], "range_without_RPBE": [1.3, 1.1, 0.9]}}, "backward": {"rev-vdW-DF2_zero_point_change_to_the_top_eV": -0.04, "rev-vdW-DF2_prefactor_over_the_top_at_300_°C_per_s": "1.2e+13", "log10_rate_constant_per_s": {"rev-vdW-DF2": [10.9, 11.3, 11.6], "r²SCAN+rVV10": [10.5, 11.0, 11.4], "optB88-vdW": [10.9, 11.3, 11.7], "RPBE": [10.4, 10.9, 11.3], "range": [0.5, 0.4, 0.4], "range_without_RPBE": [0.4, 0.3, 0.3]}}}, "in_rev-vdW-DF2": {"apart": {"RuH(PF3)*": "Ru to 1 Al and 2 Ru; P to 1 Ru; H to 1 Ru", "Ru(PF3)*": "Ru to 2 Al and 2 Ru", "H*": "H to 2 Ru"}, "along_the_path": {"before": {"eV_against_the_top_on_the_structures_mesh": -0.12, "parting_Ru1–H6_Å": 1.95, "bonded": "Ru to 2 Al and 2 Ru; H to 1 Ru"}, "top": {"eV_against_the_top_on_the_structures_mesh": 0.0, "parting_Ru1–H6_Å": 2.66, "bonded": "Ru to 2 Al and 2 Ru; H to 1 Ru"}, "after": {"eV_against_the_top_on_the_structures_mesh": -0.12, "parting_Ru1–H6_Å": 3.31, "bonded": "Ru to 2 Al and 2 Ru; H to 2 Ru"}}, "at_the_top": {"bonds_to_the_slab_Å": {"Ru1–Ru(s)": [2.29, 2.5], "Ru1–Al(s)": [2.57, 2.57], "H6–Ru(s)": [1.68]}, "own_bonds_Å": {"Ru1–P3": 2.24, "F2–P3": 1.58, "P3–F4": 1.58, "P3–F5": 1.59}, "bader_charge_e": -0.99, "bader_charges_e": {"Ru1": -0.7, "F2": -0.8, "P3": 2.31, "F4": -0.8, "F5": -0.79, "H6": -0.21}, "work_function_eV": {"clean": 4.91, "with_it": 5.29}, "d_band_centre_of_the_bonded_atoms_when_clean_eV": -0.83, "largest_move_of_a_slab_atom_Å": 0.31, "wavenumbers_cm-1": "454i 18 31 32 104 107 145 185 211 249 258 339 339 479 795 802 809 1659", "structure_Å": "Ru1 0.00 0.00 1.54; F2 2.35 1.23 3.58; P3 0.79 1.11 3.32; F4 0.43 2.63 3.57; F5 0.38 0.57 4.75; H6 -1.55 -2.16 1.41; Al(s) -1.80 1.10 0.08; Al(s) 1.64 -1.33 0.08; Ru(s) -1.09 -1.56 -0.08; Ru(s) 0.97 1.37 -0.02"}}, "notes_on_the_results": {"doubts": ["RuH(PF3)* has a ligand that touches its Ru only by another atom than the usual P, which is 3.48 Å away."]}, "run_times": ["a search for a fragment's poses with the learned potential PET-MAD (70 atoms): 507 s on 16 vCPUs (AMD EPYC).", "a search for a step's saddles with the learned potential PET-MAD, 2 runs (70 atoms): 427 to 728 s each on 16 vCPUs (Intel Xeon).", "rev-vdW-DF2 search for a saddle and its ends in our DFT code, with the learned potential PET-MAD choosing the steps, 4 runs (70 atoms): 600 to 2,641 s each on 16 vCPUs (AMD EPYC, Intel Xeon).", "rev-vdW-DF2 relaxation of a slab in our DFT code (64 atoms): 22 s on 16 vCPUs (AMD EPYC).", "rev-vdW-DF2 single point on a slab in our DFT code, with a search for lower electronic states, 3 runs (64 to 70 atoms): 15 to 615 s each on 16 vCPUs (AMD EPYC, Intel Xeon).", "r²SCAN+rVV10 single point on a slab in our DFT code, with a search for lower electronic states, 2 runs (64 to 70 atoms): 91 to 202 s each on 16 vCPUs (AMD EPYC, Intel Xeon).", "optB88-vdW single point on a slab in our DFT code, with a search for lower electronic states, 2 runs (64 to 70 atoms): 29 to 57 s each on 16 vCPUs (AMD EPYC, Intel Xeon).", "RPBE single point on a slab in our DFT code, with a search for lower electronic states, 2 runs (64 to 70 atoms): 24 to 35 s each on 16 vCPUs (AMD EPYC, Intel Xeon).", "searches for saddles and their ends with a learned potential, and not DFT (70 atoms): 22 s on one shared H100.", "rev-vdW-DF2 force constants of an adsorbate by finite differences in our DFT code (70 atoms): 1,398 s on 16 vCPUs (Intel Xeon)."]}